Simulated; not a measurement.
{"formula": "LuMn2", "space_group": "Cmcm", "property": "relaxed structure and formation energy", "method": {"name": "r²SCAN", "program": "dft", "known_error": "On magnetic metals in our tests, it missed measured formation enthalpies by 0.08 eV per atom and volumes by 2% on average. Its competing phases and elements may have used any of our builds. Put on one zero, their energies agreed within 0.13 meV per atom in nine of ten, but about one magnetic run in fifty ended in another state."}, "notes": ["A learned potential took the relaxation's first steps, and DFT finished it. No distortion of lower symmetry was looked for, except any that an order of spins or orbitals brings, so the crystal may be unstable against one.", "The hull is built from a list of measured and predicted phases of these elements, in the same method. Most of those were relaxed by a learned potential and then loosely by DFT, which in a few left the potential's cell as it was.", "In our tests the cohesive energies of 22 transition metals missed by 0.4 eV per atom on average, and a compound carries its elements' errors in proportion.", "The states at the Fermi level are averaged over about 0.1 eV.", "A label such as Mn1 counts that element's sites, in the structure's order.", "r²SCAN can give a metal moments that are too large, or that the real one lacks, and can choose the wrong order.", "r²SCAN's large moments on Mn made several metals' volumes over 5% too large in our tests."], "caution": "Some of these results are doubtful; see the notes after them.", "values": {"formation_energy_eV_per_atom": -0.107, "energy_above_hull_meV_per_atom": 15, "cohesive_energy_eV_per_atom": 3.7, "band_gap_eV": 0.0, "states_at_fermi_level_per_eV_per_atom": 0.72, "unenhanced_sommerfeld_coefficient_mJ_per_K2_per_mol_of_atoms": 1.71, "density_g_per_cm3": 8.63, "volume_Å3_per_atom": 18.27, "magnetic_order": "ferrimagnetic", "kind_of_order_is_decided_in_this_method": true, "net_moment_μB_per_formula_unit": 0.04, "dimensions_of_bonding": 3, "is_polar": false, "nearest_neighbours_Å": {"Mn–Mn": 2.64, "Lu–Mn": 3.06}, "neighbours": {"Lu": "12 Mn at 3.06 to 3.20 Å and 4 Lu (1 at 3.26, 2 at 3.28 and 1 at 3.33 Å)", "Mn1": "6 Mn (4 at 2.65 and 2 at 2.77 Å) and 6 Lu (2 at 3.10 and 4 at 3.18 Å) [icosahedron]", "Mn2": "6 Mn (2 at 2.64, 2 at 2.71 and 2 at 2.77 Å) and 6 Lu (2 at 3.06 and 4 at 3.17 Å) [icosahedron]", "Mn3": "6 Mn at 2.64 to 2.72 Å and 6 Lu (2 at 3.07 and 4 at 3.20 Å) [icosahedron]"}, "lowest_mixture_of_other_formulas": [{"formula": "Lu6Mn23", "space_group": "Fm-3m", "share_of_atoms": 0.841, "formation_energy_eV_per_atom": -0.114, "structure_is_from": "the Materials Project"}, {"formula": "Lu", "share_of_atoms": 0.159}], "energy_above_that_mixture_meV_per_atom": -12}, "structure": {"cell": {"a": 5.422, "b": 9.24, "c": 8.752}, "sites": [["Lu", "8f", 0, 0.33, 0.0635], ["Mn", "4a", 0, 0, 0], ["Mn", "4c", 0, 0.8156, 0.25], ["Mn", "8g", 0.2494, 0.0704, 0.25]], "relaxed_in": "r²SCAN", "before_relaxation": {"source": "a calculated one from the Materials Project", "space_group": "P6_3/mmc", "cell": {"a": 4.989, "c": 8.442}, "sites": [["Lu", "4f", "1/3", "2/3", 0.0641], ["Mn", "2a", 0, 0, 0], ["Mn", "6h", 0.8291, 0.6582, 0.25]]}}, "notes_on_the_results": {"notes": ["The crystal's relaxation began in space group P6_3/mmc with 12 atoms in the primitive cell, and didn't keep that symmetry.", "The formation energy is relative to hcp Lu (ferromagnetic in r²SCAN, unlike the real metal; the moments lower that metal by about 25 meV per Lu atom) and antiferromagnetic δ-Mn (lower in r²SCAN than its usual form).", "The crystal lies 15 meV per atom above another structure of this formula, one built by analogy with a form of LuFe₂, in space group Fd-3m. That structure has a formation energy of −0.122 eV per atom and 18.8 Å³ per atom, and is listed with 6 atoms in its primitive cell. On its own mesh of k-points, that structure's gap is zero in r²SCAN.", "Its opposed Mn moments are equal, as in an antiferromagnet, and it counts as ferrimagnetic only because no symmetry relates their sites.", "A non-collinear magnetic order, of which none was calculated, is likely to be lower."]}, "run_times": {"relaxation_and_ground_state": ["r²SCAN single point, 2 runs (12 atoms, spin-polarised): 34 s (75 k-points) and 49 s (320 k-points, light settings) on 4 vCPUs (Intel Xeon 6975P-C).", "r²SCAN relaxation (12 atoms, 320 k-points, spin-polarised, 10 steps): 6.8 min on 4 vCPUs (AMD EPYC 9R45).", "r²SCAN relaxation, 5 runs (spin-polarised): from 54 s (12 atoms, 245 k-points, 3 steps) to 5.4 min (24 atoms, 90 k-points, 8 steps) on 4 vCPUs, summing to 13 min.", "r²SCAN relaxation (12 atoms, 600 k-points, spin-polarised, 4 steps): 37 s on 16 vCPUs (AMD EPYC).", "r²SCAN single point, 21 runs (12 atoms, spin-polarised): from 17 s (320 k-points, light settings) to 11 min (600 k-points) on 4 vCPUs, summing to 45 min.", "r²SCAN single point, 12 runs (spin-polarised): from 12 s (12 atoms, 320 k-points, light settings) to 61 s (24 atoms, 300 k-points) on 16 vCPUs (AMD EPYC), summing to 4.2 min.", "r²SCAN single point with band energies (12 atoms, 600 k-points, bands at 188 k-points, spin-polarised): 2.1 min on 4 vCPUs (Intel Xeon 6975P-C).", "Together these used 5.8 vCPU-hours."]}}